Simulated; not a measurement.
{"formula": "CuAl2Se3I", "space_group": "Cm", "property": "relaxed structure and formation energy", "method": {"name": "r²SCAN+rVV10", "program": "dft"}, "notes": ["A learned potential took the relaxation's first steps, and DFT finished it. No distortion of lower symmetry was looked for, except any that an order of spins or orbitals brings, so the crystal may be unstable against one.", "The values with spin–orbit coupling rest on a further run, with no atom moved. All the others leave it out.", "The hull is built from a list of measured and predicted phases of these elements, in the same method. Most of those were relaxed by a learned potential and then loosely by DFT, which in a few left the potential's cell as it was.", "In our tests the cohesive energies of 22 transition metals missed by 0.4 eV per atom on average, and a compound carries its elements' errors in proportion.", "A label such as Al1 counts that element's sites, in the structure's order.", "Our list of phases has no other structure of this formula, so none was compared.", "r²SCAN binds monovalent Cu in halides too weakly against divalent Cu and the metal, by 0.3 to 0.5 eV for each Cu atom in our tests against measurement. So it makes the real CuCl, CuBr and CuI unstable, and halides with less Cu too stable.", "r²SCAN+rVV10 puts Cu's and Ag's filled d levels too high, so such a compound's gap is typically 0.6 to 1.1 eV too narrow, and can close."], "structure": {"cell": {"a": 13.094, "b": 3.881, "c": 6.955, "beta": 99.37}, "sites": [["Cu", "2a", 0, 0, 0], ["Al", "2a", 0.2611, 0, 0.7373], ["Al", "2a", 0.5081, 0, 0.4961], ["Se", "2a", 0.4456, 0, 0.8045], ["Se", "2a", 0.6977, 0, 0.5432], ["Se", "2a", 0.9467, 0, 0.3136], ["I", "2a", 0.2029, 0, 0.0661]], "relaxed_in": "r²SCAN+rVV10", "before_relaxation": {"source": "a calculated one, made by putting other elements into a structure from the Materials Project or the Crystallography Open Database and relaxing it with the learned potential PET-OMat", "space_group": "Cm", "cell": {"a": 13.272, "b": 3.932, "c": 7.064, "beta": 99.45}, "sites": [["Cu", "2a", 0, 0, 0], ["Al", "2a", 0.2614, 0, 0.7373], ["Al", "2a", 0.5094, 0, 0.4983], ["Se", "2a", 0.4457, 0, 0.8056], ["Se", "2a", 0.6982, 0, 0.5445], ["Se", "2a", 0.9488, 0, 0.3154], ["I", "2a", 0.2024, 0, 0.0623]]}}, "values": {"formation_energy_eV_per_atom": -0.783, "energy_above_hull_meV_per_atom": 28, "cohesive_energy_eV_per_atom": 3.81, "band_gap_eV": 1.63, "gap_is_direct": false, "least_direct_gap_eV": 1.68, "density_g_per_cm3": 4.58, "volume_Å3_per_atom": 24.91, "magnetic_order": "none", "formation_energy_with_spin_orbit_eV_per_atom": -0.777, "band_gap_with_spin_orbit_eV": 1.62, "least_direct_gap_with_spin_orbit_eV": 1.66, "dimensions_of_bonding": 3, "is_polar": true, "nearest_neighbours_Å": {"Al–Se": 2.38, "Cu–Se": 2.4, "Al–I": 2.52}, "neighbours": {"Cu": "3 Se (1 at 2.40 and 2 at 2.41 Å) and 1 I at 2.62 Å [CuSe₃I tetrahedron, angles 106 to 114°]", "Al1": "3 Se (1 at 2.38 and 2 at 2.43 Å) and 1 I at 2.52 Å [AlSe₃I tetrahedron, angles 106 to 112°]", "Al2": "4 Se (2 at 2.39, 1 at 2.42 and 1 at 2.45 Å) [AlSe₄ tetrahedron]", "Se1": "2 Al at 2.38 and 2.42 Å and 2 Cu at 2.41 Å", "Se2": "3 Al (2 at 2.43 and 1 at 2.45 Å)", "Se3": "2 Al at 2.39 Å and 1 Cu at 2.40 Å", "I": "1 Al at 2.52 Å and 1 Cu at 2.62 Å (Al–I–Cu 107°)"}, "shortest_distances_of_other_pairs_Å": {"Cu–Al": 3.88, "Al–Al": 3.88, "Cu–Cu": 3.88}, "lowest_mixture_of_other_formulas": [{"formula": "CuAlSe2", "space_group": "I-42d", "share_of_atoms": 0.571, "formation_energy_eV_per_atom": -0.737, "structure_is_from": "the Materials Project"}, {"formula": "AlSeI", "space_group": "I4_1/a", "share_of_atoms": 0.429, "formation_energy_eV_per_atom": -0.908, "structure_is_by_analogy": true}], "energy_above_that_mixture_meV_per_atom": 28}, "notes_on_the_results": {"notes": ["Through its 3 Se and 1 I, Cu shares corners with 2 Cu (Cu–Se–Cu 107°) and 7 Al. Through its 3 Se and 1 I, Al1 shares corners with 3 Cu and 5 Al (Al–Se–Al 106 to 109°). Through its 4 Se, Al2 shares corners with 4 Cu and 5 Al (Al–Se–Al 108 to 109°).", "The formation energy is relative to fcc Cu, fcc Al, trigonal Se and solid I₂.", "No moments survive from a start with parallel spins.", "The band gap is indirect, from the zone-boundary point k = (1, 0, 0) to Γ. The least direct gap lies at Γ. Here k is in the reciprocal axes of the conventional cell."], "on_the_method": {"known_error": "On compounds with a large volume per atom in our tests, it missed measured formation enthalpies by 0.06 eV per atom and volumes by 1.7% on average. Its competing phases and elements may have used any of our builds. Put on one zero, their energies agreed within 0.13 meV per atom in nine of ten, but about one magnetic run in fifty ended in another state."}}, "run_times": {"relaxation_and_ground_state": ["r²SCAN+rVV10 single point, 3 runs (7 atoms): from 13 s (36 k-points) to 20 s (240 k-points) on 4 vCPUs (Intel Xeon), summing to 53 s.", "r²SCAN+rVV10 relaxation (7 atoms, 60 k-points, 5 steps): 26 s on 4 vCPUs (Intel Xeon).", "r²SCAN+rVV10 single point with band energies (7 atoms, 60 k-points, bands at 112 k-points): 10 s on 16 vCPUs (Intel Xeon).", "r²SCAN+rVV10 single point with band energies (7 atoms, 60 k-points, bands at 18 k-points): 18 s on 4 vCPUs (Intel Xeon).", "r²SCAN+rVV10+SOC single point with band energies (7 atoms, 36 k-points, bands at 9 k-points): 11 s on 16 vCPUs (Intel Xeon).", "Together these used 12 vCPU-minutes."]}}